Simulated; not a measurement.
{"formula": "BaNiNpO6", "space_group": "C2", "property": "refractive index and optical absorption", "method": {"name": "r²SCAN+U by independent particles, moved to HSE06's gap, without excitons, local fields, phonons or spin–orbit coupling", "program": "dft", "known_error": "We have no test on magnets, and in our tests on 54 other crystals with direct gaps over 1.2 eV, it missed the refractive index measured below the gap by 3% on average."}, "notes": ["Spin–orbit coupling, which is left out, narrows the band gap by an estimated 0.24 eV, and may move the onsets by as much.", "The onsets share the error of HSE06's gap. In our tests on 44 magnetic insulators of 3d metals, HSE06 missed the measured gap, mostly an edge of absorption, by 0.7 eV on average, and was usually too wide.", "The remaining notes are on the crystal's structure and ground state.", "In our tests on oxides, the gap in r²SCAN with a U missed measured ones by 0.5 eV on average, and was about as often too wide as too narrow.", "With spin–orbit coupling a gap in r²SCAN+U is usually too narrow, so it needn't be nearer the real one than the gap without.", "r²SCAN+U can choose the wrong magnetic order, or give one to a crystal that really has none."], "caution": "Some of these results are doubtful; see the notes after them.", "structure": {"cell": {"a": 5.401, "b": 8.893, "c": 5.847, "beta": 92.12}, "sites": [["Ba", "2a", 0, 0, 0], ["Ni", "2b", 0, 0.6817, 0.5], ["Np", "2b", 0, 0.346, 0.5], ["O", "4c", 0.1222, 0.5229, 0.6893], ["O", "4c", 0.1778, 0.206, 0.7046], ["O", "4c", 0.1782, 0.8246, 0.6785]], "relaxed_in": "r²SCAN+U (U = 2.4 eV on Ni)", "starting_structure": "a calculated one from the Alexandria database"}, "values": {"refractive_index_at_long_wavelengths": 2.19, "electronic_permittivity": 4.78, "refractive_index_at_589_nm": 2.35, "refractive_index_at_589_nm_by_polarisation": {"at 14° from c": 2.15, "at 16° from a": 2.43, "at 3° from b": 2.46}, "birefringence_at_long_wavelengths": 0.237, "birefringence_at_589_nm": 0.309, "abbe_number": null, "onset_of_direct_absorption_at_1_per_μm_eV": 2.51, "onset_above_band_gap_eV": 0.04, "onset_of_direct_absorption_at_10_per_μm_eV": 2.8, "direct_absorption_at_589_nm_per_μm": 0, "efficiency_of_an_ideal_solar_cell_0.5_μm_thick_by_direct_absorption_percent": 12.0}, "ground_state": {"method": "r²SCAN+U", "program": "dft", "energy_above_hull_meV_per_atom": 134, "magnetic_order": "antiferromagnetic"}, "notes_on_the_results": {"notes": ["Every transition is moved up by 1.40 eV, which makes the least direct gap 2.51 eV, as in HSE06. The band gap in HSE06 is 2.47 eV, and without phonons nothing is absorbed between the two.", "The transition across r²SCAN+U's least direct gap is weak: its Kane energy 2|p|²/m is 0.01 eV, as a mean over polarisations. No transition at that point up to 3.0 eV higher has a mean Kane energy of 1 eV.", "The polarisations' onsets lie close together: their spread, from where one reaches 1 per μm to where all do, is 0.06 eV.", "Up to 10 eV, the mean ε₂, smoothed by 0.1 eV, has 5 peaks, of which the lowest in energy and the most prominent are 1.5 at 2.9 eV, 3.8 at 4.7 eV, 5.1 at 6.9 eV and 3.0 at 9.0 eV.", "The mean index rises by 0.3813 from 656 to 486 nm, for an Abbe number of 3.5, which doesn't count, since the crystal absorbs at or near those wavelengths.", "Sunlight (AM1.5G) offers 6.6 mA/cm² above the band gap of 2.47 eV, of which a film 500 nm thick on a mirror, with no reflection at its front, absorbs 6.0. With only the radiative loss of a perfect absorber with that gap, a film's efficiency would be 12.0%. That is as uncertain as the absorption near the edge.", "The shift exceeds the gap that it corrects, so the strength of the absorption near the edge is uncertain. Where that absorption is strong, the index is uncertain too, even at long wavelengths. In a magnet one shift for all transitions is crude, and those within an ion's own shell, which colour many such crystals, are missing. If p, d or f levels of Np form a band edge, spin–orbit coupling mixes them, which can brighten a weak or forbidden transition, though not one that parity forbids. r²SCAN+U misplaces the f levels of Np, so the transitions from or to them are unreliable."]}, "run_times": {"this_property": ["HSE06 single point with band energies (18 atoms, 24 k-points, bands at 6 k-points, spin-polarised): 9.4 min on 16 vCPUs (AMD EPYC).", "r²SCAN+U single point with independent-particle optics, 2 runs (18 atoms, 162 k-points, spin-polarised): 1.7 min (1 k-point for the optics, 68 empty bands) and 49 min (103 empty bands, k·p interpolation between the k-points) on 16 vCPUs (AMD EPYC).", "Together these used 16 vCPU-hours."]}}